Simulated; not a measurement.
{"formula": "Na3Mn2ZrTe6", "space_group": "C2/m", "property": "relaxed structure and formation energy", "method": {"name": "r²SCAN+rVV10", "program": "dft"}, "notes": ["A learned potential took the relaxation's first steps, and DFT finished it. No distortion of lower symmetry was looked for, except any that an order of spins or orbitals brings, so the crystal may be unstable against one.", "The values with spin–orbit coupling rest on a further run, with no atom moved and the spins started along c. All the others leave it out.", "The hull is built from a list of measured and predicted phases of these elements, in the same method. Most of those were relaxed by a learned potential and then loosely by DFT, which in a few left the potential's cell as it was.", "In our tests the cohesive energies of 22 transition metals missed by 0.4 eV per atom on average, and a compound carries its elements' errors in proportion.", "The states at the Fermi level are averaged over about 0.1 eV.", "A label such as Na1 counts that element's sites, in the structure's order.", "The formation energy is relative to bcc Na, antiferromagnetic δ-Mn (lower in r²SCAN+rVV10 than its usual form), ω-Zr (lower in r²SCAN+rVV10 than its usual form) and trigonal Te.", "Our list of phases has no other structure of this formula, so none was compared.", "r²SCAN+rVV10 can give a metal moments that are too large, or that the real one lacks, and can choose the wrong order."], "values": {"formation_energy_eV_per_atom": -0.878, "energy_above_hull_meV_per_atom": 26, "cohesive_energy_eV_per_atom": 3.49, "band_gap_eV": 0.0, "states_at_fermi_level_per_eV_per_atom": 0.34, "unenhanced_sommerfeld_coefficient_mJ_per_K2_per_mol_of_atoms": 0.81, "density_g_per_cm3": 5.17, "volume_Å3_per_atom": 27.7, "magnetic_order": "ferromagnetic", "kind_of_order_is_decided_in_this_method": true, "net_moment_μB_per_formula_unit": 9.0, "formation_energy_with_spin_orbit_eV_per_atom": -0.874, "band_gap_with_spin_orbit_eV": 0.0, "states_at_fermi_level_with_spin_orbit_per_eV_per_atom": 0.36, "dimensions_of_bonding": 3, "is_polar": false, "nearest_neighbours_Å": {"Mn–Te": 2.87, "Zr–Te": 2.91, "Na–Te": 3.16}, "neighbours": {"Na1": "6 Te (2 at 3.16 and 4 at 3.20 Å) [NaTe₆ octahedron, angles 81 to 99°]", "Na2": "6 Te (4 at 3.18 and 2 at 3.20 Å) [NaTe₆ octahedron, angles 81 to 99°]", "Mn": "6 Te (2 at 2.87 and 4 at 2.88 Å) [MnTe₆ octahedron]", "Zr": "6 Te (2 at 2.91 and 4 at 2.92 Å) [ZrTe₆ octahedron]", "Te1": "2 Mn at 2.88 Å, 1 Zr at 2.91 Å and 3 Na (1 at 3.16 and 2 at 3.18 Å)", "Te2": "2 Mn at 2.87 and 2.88 Å, 1 Zr at 2.92 Å and 3 Na (1 at 3.18 and 2 at 3.20 Å)"}, "lowest_mixture_of_other_formulas": [{"formula": "Na2ZrTe3", "space_group": "C2/m", "share_of_atoms": 0.5, "formation_energy_eV_per_atom": -1.127, "structure_is_by_analogy": true}, {"formula": "Na2MnTe2", "space_group": "Ibam", "share_of_atoms": 0.208, "formation_energy_eV_per_atom": -0.93, "structure_is_by_analogy": true}, {"formula": "MnTe", "space_group": "P4/nmm", "share_of_atoms": 0.167, "formation_energy_eV_per_atom": -0.568, "structure_is_from": "our own calculations"}, {"formula": "MnTe2", "space_group": "P-3m1", "share_of_atoms": 0.125, "formation_energy_eV_per_atom": -0.41, "structure_is_by_analogy": true}], "energy_above_that_mixture_meV_per_atom": 26}, "structure": {"cell": {"a": 7.174, "b": 12.477, "c": 7.8, "beta": 107.82}, "sites": [["Na", "2a", 0, 0, 0], ["Na", "4g", 0, 0.3347, 0], ["Mn", "4h", 0, 0.1666, 0.5], ["Zr", "2d", 0, 0.5, 0.5], ["Te", "4i", 0.2359, 0, 0.7179], ["Te", "8j", 0.242, 0.3315, 0.7174]], "relaxed_in": "r²SCAN+rVV10", "before_relaxation": {"source": "a calculated one from the Alexandria database", "space_group": "C2/m", "cell": {"a": 7.228, "b": 12.472, "c": 7.926, "beta": 107.66}, "sites": [["Na", "2a", 0, 0, 0], ["Na", "4g", 0, 0.3365, 0], ["Mn", "4h", 0, 0.1677, 0.5], ["Zr", "2d", 0, 0.5, 0.5], ["Te", "4i", 0.2292, 0, 0.7108], ["Te", "8j", 0.2402, 0.33, 0.7132]]}}, "notes_on_the_results": {"notes": ["Through its 6 Te, each Na shares edges with 6 Na, 4 Mn and 2 Zr, and corners with 4 Mn and 2 Zr. Through its 6 Te, Mn shares edges with 6 Na, 3 Mn and 3 Zr, and corners with 6 Na. Through its 6 Te, Zr shares edges with 6 Na and 6 Mn, and corners with 6 Na.", "The MnTe in the mixture lies 12 meV per atom below its usual form, which is in space group P6_3/mmc (COD 1537607).", "The MnTe₂ in the mixture lies 5 meV per atom below a measured form, which is in space group Pa-3 (COD 1011352).", "Its Fermi level lies about 0.4 eV below a gap of about 0.4 eV, with 1 hole between them for every 12 atoms."], "on_the_method": {"known_error": "On compounds with a large volume per atom in our tests, it missed measured formation enthalpies by 0.06 eV per atom and volumes by 1.7% on average. Its competing phases and elements may have used any of our builds. Put on one zero, their energies agreed within 0.13 meV per atom in nine of ten, but about one magnetic run in fifty ended in another state."}}, "run_times": {"relaxation_and_ground_state": ["The learned potential PET-OMat, first guess at the structure, which DFT may not use (12 atoms): 12 s on 4 vCPUs (AMD EPYC).", "r²SCAN+rVV10 single point (12 atoms, 30 k-points, spin-polarised): 79 s on 4 vCPUs (Intel Xeon).", "r²SCAN+rVV10 single point, 20 runs (spin-polarised): from 10 s (12 atoms, 100 k-points, light settings) to 2.0 min (48 atoms, 80 k-points) on 16 vCPUs (Intel Xeon), summing to 11 min.", "r²SCAN+rVV10 relaxation (12 atoms, 135 k-points, spin-polarised, 6 steps): 33 s on 16 vCPUs (Intel Xeon).", "r²SCAN+rVV10 single point with band energies, 2 runs (12 atoms, 320 k-points, spin-polarised): 56 s (bands at 215 k-points) and 60 s (bands at 45 k-points) on 16 vCPUs (Intel Xeon).", "r²SCAN+rVV10 single point with density of states (12 atoms, 4×4×4 k-mesh, 8×8×8 k-mesh for the density of states, spin-polarised): 86 s on 16 vCPUs (Intel Xeon).", "r²SCAN+rVV10+SOC single point with density of states (12 atoms, 4×4×4 k-mesh, 8×8×8 k-mesh for the density of states): 1.9 min on 16 vCPUs (Intel Xeon).", "Together these used 4.7 vCPU-hours."]}}